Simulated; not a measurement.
{"formula": "GdCu5", "space_group": "F-43m", "property": "optical response and colour of a metal", "method": {"name": "r²SCAN", "program": "dft", "known_error": "In our tests on 21 metals, its reflectance near 633 nm missed the measured one by 4 percentage points in the median, but by 19 to 28 in copper, TiN and AuAl₂, and in an earlier test by 38 in VN."}, "notes": ["The spectrum is that of independent particles, without local fields or spin–orbit coupling. The free electrons' damping isn't calculated, but taken as 0.1 eV. The transitions between bands are smeared by 0.1 eV, and their lifetimes, which would smooth peaks and dips, are left out.", "A reflectance is a flat surface's at normal incidence, and the colour is that of its mirror reflection in daylight. They and ε are means over polarisations. The film is free-standing and has that mean ε, and the sunlight is AM1.5G. The sphere is far smaller than the wavelength, and a value for a range is a mean over photon energy.", "The lowest plasmon is taken as the first energy at which ε₁ rises through zero with an ε₂ under 2, or under 5 if that zero is sharp. The strongest peak of energy loss can lie far higher. Over 8 eV ε₁ often grazes zero, so the plasmon can be many eV wide, and another zero could have counted. Its energy hasn't been tested against measurement.", "The remaining notes are on the crystal's structure and ground state.", "r²SCAN can choose the wrong magnetic order in a metal."], "caution": "The crystal's structure or ground state is in some doubt; see the notes after the results.", "values": {"unscreened_plasma_energy_of_free_electrons_eV": 2.98, "least_unscreened_plasma_energy_over_polarisations_eV": 2.89, "lowest_plasmon_eV": 9.95, "interband_onset_eV": null, "reflectance_percent": {"450 nm": 56, "550 nm": 55, "633 nm": 60, "650 nm": 59}, "permittivity_at_633_nm": {"ε1": -4.5, "ε2": 23}, "interband_ε2": {"0.5 eV": 154, "0.75 eV": 56, "1 eV": 24, "1.25 eV": 11, "1.5 eV": 10, "2 eV": 22, "3 eV": 9.9, "5 eV": 8.5}, "plasmonic_quality_−ε1/ε2_at_633_nm": 0.19, "colour_CIELAB": {"L*": 80, "a*": 4, "b*": 1, "C*": 4}, "sunlight_absorbed_by_an_opaque_piece_percent": 37, "daylight_through_a_10_nm_film_percent": 25, "absorption_of_a_small_sphere_in_water_um2_per_um3": {"400 to 700 nm": 18, "700 to 1350 nm": 7.1}, "mean_interband_ε2_from_800_to_2500_nm": 39}, "structure": {"cell": {"a": 7.003}, "sites": [["Gd", "4a", 0, 0, 0], ["Cu", "4c", 0.25, 0.25, 0.25], ["Cu", "16e", 0.6234, 0.6234, 0.6234]], "relaxed_in": "r²SCAN", "starting_structure": "a calculated one from the Open Quantum Materials Database"}, "ground_state": {"method": "r²SCAN", "program": "dft", "energy_above_hull_meV_per_atom": 26, "magnetic_order": "antiferromagnetic"}, "notes_on_the_results": {"notes": ["The free electrons' plasma energy is 2.98 eV (3.2 at 55° from b, 2.9 at 39° from a and 2.9 at 37° from c). The mean ε₁ first rises through zero at 1.53 eV, but with an ε₂ of 11 that is too damped to count as a plasmon. The lowest zero that is sharp, or has little loss, is the plasmon at 9.95 eV.", "Up to 8 eV, the mean ε₂ of the transitions between bands has local peaks of 25 at 1.9 eV and 10 at 4.5 eV. It is already over 1 at 0.3 eV, the lowest energy that is looked at, so no onset is given. A clear window, in which it stays under 1 just above the plasmon, is looked for only where the plasmon lies under 5 eV.", "Between 0.5 and 5 eV, a small sphere of it in water absorbs with its most prominent peak at 1.48 eV, where its cross-section for each volume is 15 μm² per μm³ and ε is −3.4 + 10i for the polarisation that absorbs most. By 5 eV that cross-section has risen further, to 60. The sphere's plasmon needs ε₁ near −3.5 and a small ε₂.", "From 3.59 eV to 3.74 eV, ε₁ is negative for one polarisation and positive for another. But to count as hyperbolic it has to be larger in size than ε₂ in both, and no such range is 0.05 eV wide. Within that stretch it comes nearest at 3.68 eV, where ε is −0.29 + 7.5i at 55° from b and 0.29 + 7.6i at 35° from b.", "r²SCAN puts the filled d bands of Cu too high, so any transitions from them begin too low, in a true metal by some tenths of an eV. These are the figures of the magnetic order that is given, and can change much with that order. The plasma energy and colour can be far off if the moments are false. Its magnetic order, with its orbitals, has less symmetry than the structure, and so adds to any difference between polarisations. Domains, or warmth, would average that part out. r²SCAN misplaces the f levels of Gd, so the transitions from or to them are unreliable.", "The remaining notes are on the crystal's structure and ground state.", "The crystal lies 26 meV per atom above another structure of this formula, a measured one (COD 1524183) in space group P6/mmm."]}, "run_times": {"this_property": ["r²SCAN single point with independent-particle optics (12 atoms, 512 k-points, 193 bands, k·p interpolation between the k-points, spin-polarised): 93 s on 16 vCPUs (AMD EPYC)."]}}